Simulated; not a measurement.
{"formula": "SrCO3", "space_group": "Pnma", "property": "point defect", "of": {"defect": "Li on Sr's site"}, "method": {"name": "r²SCAN supercell at one k-point, searched from several starting structures in PBEsol, corrected for its size, and set against HSE06's band edges", "program": "VASP 6.6.1, with our DFT code for the band edges and the permittivity, and pydefect 0.10.1 for the correction", "known_error": "Twenty-four acceptors' levels were 0.26 eV from measured ones on average, and mostly too deep, and localised holes were up to 0.8 eV too deep; formation energies were 0.5 eV off for Schottky and Frenkel pairs, nearly all in halides, and a like calculation of neutral oxygen vacancies was 0.8 eV off."}, "notes": ["Charges from +1 to −1 were calculated, in a supercell of 80 atoms whose images lie 10.3 Å apart. There, at one mean-value k-point, away from Γ, VASP relaxed ten defect structures with PBEsol, and then, with r²SCAN, the best at each charge that the defect held. A relaxation stops, often at its first step in the second functional, once it is predicted to gain under 4 meV more in the first or 8 meV in the second, and that gain is counted. One that runs out of steps may have up to 50 meV left. The size correction (after Kumagai and Oba) uses a static permittivity of 6.3 to 7.9 by axis.", "The remaining notes are on the crystal's structure and ground state.", "The gap in r²SCAN is typically 20 to 30% too narrow, by our tests."], "caution": "Some of these results are doubtful; see the notes after them.", "values": {"host_band_gap_eV": 6.44, "stable_charges": [0, -1], "further_charges_may_be_stable": true, "transition_levels": [{"charges": "0/-1", "above_valence_band_eV": 1.85, "below_conduction_band_eV": 4.59, "kind": "hole localised at the defect"}], "formation_energy_with_fermi_level_at_valence_band_top_eV": {"0": 1.54, "-1": 3.39}, "formation_energy_with_fermi_level_in_mid_gap_eV": 0.17, "growth_for_these_energies": {"favours_the_defect": "most", "chemical_potentials_from_elements_at_0_K_eV": {"Li": -3.47, "Sr": -7.12}, "in_equilibrium_with": ["O₂ gas at 1000 K and 1 bar", "solid CO₂ from the Materials Project", "solid Li₂CO₃ from the Materials Project"]}, "unpaired_electrons": {"0": 1, "-1": 0}, "capture_of_a_carrier": {"charge_before": 0, "captures": "electron", "zero_phonon_line_eV": 4.59, "relaxation_energy_eV": 1.21, "mean_phonon_energy_meV": null, "huang_rhys_factor": null, "classical_barrier_to_nonradiative_capture_eV": null, "emission_peak_if_radiative_eV": 3.38, "emission_width_at_300_K_eV": 0.76}}, "structure": {"cell": {"a": 5.987, "b": 5.114, "c": 8.434}, "sites": [["Sr", "4c", 0.2434, 0.25, 0.0837], ["C", "4c", 0.087, 0.25, 0.7416], ["O", "4c", 0.0963, 0.25, 0.5894], ["O", "8d", 0.0876, 0.0321, 0.8183]], "relaxed_in": "r²SCAN", "starting_structure": "a measured one from the Crystallography Open Database"}, "ground_state": {"method": "r²SCAN", "program": "our DFT code", "energy_above_hull_meV_per_atom": 0, "magnetic_order": "none"}, "notes_on_the_results": {"notes": ["Aligned by the mean electrostatic potential, HSE06's valence-band top lies 0.89 eV below r²SCAN's, and its conduction-band bottom 0.46 eV above r²SCAN's, whose gap is 5.09 eV with the supercell's settings. Unless it is said below, a deep level stays put while those edges move, so its depth changes by that edge's shift.", "At the level (0/−1) the hole is localised on and around one O (one with 1 C, 1 Li and 2 Sr neighbours). Its energy is taken from the orbital that it empties, in the distorted cell with that orbital filled, since r²SCAN would spread it out, and moves with the valence-band top from r²SCAN to HSE06. It isn't known whether the defect can turn positive, since no starting structure put a second hole into the first one's distortion.", "At a charge of −1, it has 4 O at 2.08 to 2.18 Å and 2 C at 2.87 Å, where Sr had 9 O at 2.57 to 2.73 Å and 3 C at 3.05 Å (of which 1 C is now 4.03 Å away and 5 O are now 3.07 to 3.61 Å away), and lies 0.9 Å off the site. At a charge of 0 the defect has the localised hole. 52% of its orbital is on one O, with 45% in all on two more O nearby. The first O's bond to C, of 1.30 Å, shortens by 0.01 Å, its bond to Li, of 2.08 Å, lengthens by 1.39 Å, and its 2 bonds to Sr, of 2.61 to 2.71 Å, lengthen by between 0.09 and 0.16 Å. The O moves 0.39 Å relative to those neighbours.", "At a charge of 0 the defect can capture an electron from the conduction-band bottom, which frees 4.59 eV. The atoms then rearrange, by 6.0 amu^½ Å in mass-weighted distance, and give 1.21 eV to phonons, so the emission peaks at 3.38 eV. Of that relaxation, 0.44 eV is the correction for the cell's size, mostly for the ions' polarisation beyond it. The motion and its forces are only those within the cell. An atom moves by 1.5 Å or more, so that distance is too long if a like site lies nearer. By the forces that set off that motion, the phonons' mean energy is 78 meV, and so the Huang–Rhys factor is 15. That makes the band 0.72 eV wide at half its height in the cold, and 0.76 eV at 300 K. The two states' parabolas cross 2.4 eV up, which is the classical barrier to capture without light. Any error in HSE06's gap passes into these energies. One pair of parabolas doesn't describe so long a move, so the phonons' energy, the Huang–Rhys factor and the barrier can't be trusted. The electron is taken from its band's edge, though by this method it first traps itself in this crystal, by 1.21 eV, which would lower the zero-phonon line by as much. In our tests in GaN, this method's emission peaks were 0.15 to 0.9 eV too low.", "By this method a hole also traps itself in the perfect crystal, by 0.79 eV, so no more than the rest of its depth binds it to the defect.", "O₂ is taken as no richer than at 1000 K and 1 bar, and all else is at 0 K. With the Fermi level less than 3.05 eV below the conduction-band bottom its energy is below zero, so it would form until it had pushed the Fermi level back.", "Only the nearest neighbours are listed, so longer bonds may be left out. HSE06 often makes so wide a gap too narrow, by a few tenths of an eV or, in the widest, by over 2 eV, so levels may lie further from one edge or both than is given, and one just inside the true gap may be missed. The edges' error also passes into the formation energies of charged states, and of those with a shallow or localised carrier."]}, "run_times": {"this_property": ["Our DFT code, r²SCAN single point (20 atoms, 36 k-points): 4 s on 4 vCPUs (AMD EPYC).", "Our DFT code, HSE06 single point with band energies (20 atoms, 24 k-points, bands at 1 k-point): 35 s on 16 vCPUs (Intel Xeon).", "Our DFT code, r²SCAN single point with band energies (20 atoms, 90 k-points, bands at 4 k-points): 10 s on 4 vCPUs (AMD EPYC).", "Our DFT code, r²SCAN DFPT Γ-point phonons, permittivity and Born charges with their ground state (20 atoms, 36 k-points, further k-points of its own for the field's response): 32 s on 16 vCPUs (AMD EPYC).", "pydefect, finite-size charge corrections, 22 runs: 2 to 5 s each on 4 vCPUs, summing to 60 s.", "Its runs, timed or not, include those on the perfect crystal, and any on an element, but not those behind its hull of competing phases."]}}